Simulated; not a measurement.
{"formula": "AgAlSiS4", "space_group": "I-4", "property": "Raman spectrum", "method": {"name": "harmonic modes at Γ, from force constants, Born charges and Raman tensors by perturbation theory in r²SCAN, with Placzek's formula for a powder's areas at 532 nm and 300 K, off resonance", "program": "The DFT code, with our own scripts for the modes, their symmetries and their areas", "known_error": "In our tests on 40 insulators, half of 110 measured Raman lines were met within 1.4%, and nine in ten within 7%; the line of largest area was the one that is measured strongest in 8 of 10 crystals (whose spectra we took from memory), and no efficiency was set against a measured one."}, "notes": ["Strongest means of largest area. Widths aren't calculated, and a narrow line may stand taller.", "Only a few kinds of bond are examined in naming a mode's motion, so it may also stretch others.", "Stability away from Γ wasn't calculated.", "The remaining notes are on the crystal's structure and ground state.", "r²SCAN puts Cu's and Ag's filled d levels too high, so such a compound's gap is typically 0.6 to 1.1 eV too narrow, and can close."], "values": {"lines_allowed_by_symmetry": 13, "strongest_line_cm-1": 296, "strongest_line_percent_of_area": 40, "strongest_line_efficiency_1e-9_per_cm_per_sr": 510, "total_efficiency_1e-9_per_cm_per_sr": 1300, "lines": [{"frequency_cm-1": 65, "symmetry": "E", "area_percent_of_strongest": 50, "kinetic_energy_and_motion": "Ag 45%, S 44%"}, {"frequency_cm-1": 79, "symmetry": "B", "area_percent_of_strongest": 5, "kinetic_energy_and_motion": "Ag 59%, S 23%"}, {"frequency_cm-1": 166, "symmetry": "E", "area_percent_of_strongest": 11, "kinetic_energy_and_motion": "S 69%"}, {"frequency_cm-1": 200, "symmetry": "A", "area_percent_of_strongest": 19, "kinetic_energy_and_motion": "S 100%"}, {"frequency_cm-1": 217, "symmetry": "B", "area_percent_of_strongest": 19, "kinetic_energy_and_motion": "S 77%"}, {"frequency_cm-1": 248, "symmetry": "E", "area_percent_of_strongest": 22, "kinetic_energy_and_motion": "S 62%, Al 18%, Si 16%"}, {"frequency_cm-1": 266, "symmetry": "B", "area_percent_of_strongest": 9, "kinetic_energy_and_motion": "S 68%, Al 19%"}, {"frequency_cm-1": 296, "symmetry": "A", "area_percent_of_strongest": 100, "kinetic_energy_and_motion": "S 100%"}, {"frequency_cm-1": 409, "symmetry": "A", "area_percent_of_strongest": 11, "kinetic_energy_and_motion": "S 100%"}, {"frequency_cm-1": 429, "symmetry": "B", "area_percent_of_strongest": 4, "kinetic_energy_and_motion": "Al 52%, S 45%; stretches Al–S"}, {"frequency_cm-1": 434, "symmetry": "E", "area_percent_of_strongest": 1, "kinetic_energy_and_motion": "Al 55%, S 45%; stretches Al–S"}, {"frequency_cm-1": 467, "symmetry": "B", "area_percent_of_strongest": "<1", "kinetic_energy_and_motion": "Si 57%, S 43%; stretches Si–S"}, {"frequency_cm-1": 524, "symmetry": "E", "area_percent_of_strongest": "<1", "kinetic_energy_and_motion": "Si 63%, S 36%; stretches Si–S"}], "optical_modes_by_where_symmetry_allows_them": {"Raman": "3A", "Raman and infrared": "5B + 5E"}, "mean_electronic_permittivity": 4.95}, "structure": {"cell": {"a": 5.732, "c": 9.427}, "sites": [["Ag", "2a", 0, 0, 0], ["Al", "2b", 0, 0, 0.5], ["Si", "2c", 0, 0.5, 0.25], ["S", "8g", 0.2057, 0.2527, 0.364]], "relaxed_in": "r²SCAN", "starting_structure": "a calculated one from the Alexandria database"}, "ground_state": {"method": "r²SCAN", "program": "dft", "energy_above_hull_meV_per_atom": 7, "magnetic_order": "none"}, "notes_on_the_results": {"notes": ["In the vibration at 296 cm⁻¹, with the largest move of an atom taken as 0.1 Å, the first-order changes of length include +0.03 Å for Si–S (2.13 Å long), +0.07 Å for Al–S (2.27 Å long) and −0.08 Å for Ag–S (2.55 Å long).", "Polar modes are given at their transverse frequencies, with only the Raman area that is scattered within about 15 cm⁻¹ of those. Their longitudinal and oblique waves scatter at other frequencies, up to 560 cm⁻¹, and are left out of the lines, the total and the shares."]}, "run_times": {"this_property": ["r²SCAN DFPT Γ-point phonons, permittivity and Born charges with their ground state (7 atoms, 4×4×4 k-mesh, further k-points of its own for the field's response): 19 s on 16 vCPUs (AMD EPYC).", "r²SCAN DFPT Raman tensors and χ⁽²⁾ with their ground state (7 atoms, 3×3×3 k-mesh, 5×5×5 k-mesh for the density and further k-points of its own for the field's response): 45 s on 16 vCPUs (AMD EPYC).", "Together these used 17 vCPU-minutes."]}}